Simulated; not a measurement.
{"formula": "Y3Sc3RuBi2", "space_group": "P-62m", "property": "magnetic ground state among collinear orders", "method": {"name": "r²SCAN+rVV10", "program": "dft", "known_error": "On metals with no moment on V to Ni or in an f shell in our tests, it told rightly whether a magnet has a net moment or is an antiferromagnet in 4 of 7, gave moments to 7 of 18 that have no magnetic order, and made weak magnets' moments several times too large. Its competing phases and elements may have used one too. Put on one zero, their energies agreed within 0.13 meV per atom in nine of ten, but about one magnetic run in fifty ended in another state."}, "notes": ["The moments are spins alone, and a site's is that within a sphere whose radius is about 0.4 of its atom's shortest bond.", "The values with spin–orbit coupling rest on a further run, with no atom moved and the spins started along c. All the others leave it out.", "The polarisation is averaged over about 0.1 eV."], "caution": "Some of these results are doubtful; see the notes after them.", "values": {"magnetic_order": "ferromagnetic", "kind_of_order_is_decided_in_this_method": false, "net_moment_μB_per_formula_unit": 0.55, "magnetisation_T": 0.028, "site_moments_μB": {"Y": 0.04, "Ru": 0.09}, "spin_polarisation_at_fermi_level_percent": 37, "with_spin_orbit": {"net_spin_moment_μB_per_formula_unit": 0.57}, "without_it_on_the_same_k_points": {"net_spin_moment_μB_per_formula_unit": 0.59}, "list_of_orders": [{"order": "parallel spins", "energy_meV_per_magnetic_atom": 0}, {"order": "no moments", "energy_meV_per_magnetic_atom": 0.7}]}, "structure": {"cell": {"a": 7.941, "c": 4.179}, "sites": [["Y", "3f", 0.3922, 0, 0], ["Sc", "3g", 0.7767, 0, 0.5], ["Ru", "1a", 0, 0, 0], ["Bi", "2d", "1/3", "2/3", 0.5]], "relaxed_in": "r²SCAN+rVV10", "starting_structure": "a calculated one from the Open Quantum Materials Database"}, "ground_state": {"method": "r²SCAN+rVV10", "program": "dft", "energy_above_hull_meV_per_atom": 0}, "notes_on_the_results": {"notes": ["By their coarse meshes of k-points, the list's energies can be several meV off.", "The magnetic order is undecided, since no order with opposed spins was tried. The values are for parallel spins. DFT often gives a metal weak moments that the real one lacks, so this one's may not be real.", "This is the lowest state found from two collinear starts. The list's distances and energies, per Y or Ru atom, are from rougher runs with fewer k-points, on the structure relaxed from parallel spins. With the full k-points, and relaxed only where that promised a gain, the best other state lies 0.3 meV per Y or Ru atom higher."]}}